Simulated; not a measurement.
{"formula": "Cd4Te2SeS", "space_group": "I-42m", "property": "point defect", "of": {"defect": "Cd vacancy"}, "method": {"name": "HSE06 supercell at one k-point, with the atoms held where r²SCAN+rVV10 left them after a search in PBEsol, and corrected for its size", "program": "VASP 6.6.1, with our DFT code for the band gap and the permittivities, and pydefect 0.10.1 for the correction", "known_error": "This sort of defect wasn't checked systematically, but donors' levels deeper than 0.1 eV were 0.3 eV from measured ones on average, and anion vacancies' 0.5 eV."}, "notes": ["Charges from +4 to −2 were calculated, in a supercell of 48 atoms whose images lie 11.7 Å apart. There, at one mean-value k-point, away from Γ, VASP relaxed 33 defect structures with PBEsol, and then, with r²SCAN+rVV10, the best at each charge that the defect held. A relaxation stops, often at its first step in the second functional, once it is predicted to gain under 4 meV more in the first or 8 meV in the second, and that gain is counted. One that runs out of steps may have up to 50 meV left. The size correction (after Kumagai and Oba) uses a static permittivity of 10.2 to 10.3 by axis.", "The remaining notes are on the crystal's structure and ground state.", "Without spin–orbit coupling, a narrow gap in r²SCAN+rVV10 of a compound of Sb, Te, Hg or Tl can be too wide as well as too narrow.", "With spin–orbit coupling a gap in r²SCAN+rVV10 is usually too narrow, so it needn't be nearer the real one than the gap without."], "caution": "Some of these results are doubtful; see the notes after them.", "values": {"host_band_gap_eV": 1.38, "stable_charges": [2, 0, -1, -2], "transition_levels": [{"charges": "+2/0", "above_valence_band_eV": 0.28, "below_conduction_band_eV": 1.1}, {"charges": "0/-1", "above_valence_band_eV": 0.77, "below_conduction_band_eV": 0.61}, {"charges": "-1/-2", "above_valence_band_eV": 0.85, "below_conduction_band_eV": 0.53}]}, "structure": {"cell": {"a": 6.262, "c": 12.422}, "sites": [["Cd", "8i", 0.2426, 0.2426, 0.3871], ["Te", "4d", 0, 0.5, 0.25], ["Se", "2a", 0, 0, 0], ["S", "2b", 0, 0, 0.5]], "relaxed_in": "r²SCAN+rVV10", "starting_structure": "a calculated one from the Alexandria database"}, "ground_state": {"method": "r²SCAN+rVV10", "program": "our DFT code", "energy_above_hull_meV_per_atom": 26, "magnetic_order": "none"}, "notes_on_the_results": {"notes": ["VASP then ran HSE06 on six of the defect's structures and on the perfect cell, with the atoms held. Those are the states that were stable in r²SCAN or might become so, and the hybrid hasn't tested any other charge. The valence-band top is the perfect cell's highest level, moved by r²SCAN's step from its k-point to the true top, and the gap of 1.4 eV is HSE06's by our DFT code. These values leave out spin–orbit coupling, which narrows the ground state's gap by 0.21 eV.", "As the Fermi level rises through the gap, the defect's charge goes from +2 to 0, then −1, then −2. (+2/0) lies 0.28 eV above the valence-band top and 1.10 eV below the conduction-band bottom. It takes more than one electron at once (negative U), and there the charge +1 lies 0.63 eV higher. (0/−1) lies 0.77 eV above the valence-band top and 0.61 eV below the conduction-band bottom. (−1/−2) lies 0.85 eV above the valence-band top and 0.53 eV below the conduction-band bottom.", "Counting from the valence-band top, the study from r²SCAN+rVV10's energies, in the same gap, has (+2/0) at 0.12 eV; (0/−2) at 0.69 eV.", "At a charge of −2, its nearest S (at first 2.57 Å away) moves about 0.05 Å inwards, its nearest Se (at first 2.68 Å away) moves about 0.15 Å inwards, and its 2 nearest Te (at first 2.79 Å away) move about 0.35 Å inwards. At a charge of −1, with one unpaired electron and 67% of the atoms' spin on two Te, its nearest S (at first 2.57 Å away) moves about 0.05 Å inwards, its nearest Se (at first 2.68 Å away) moves about 0.1 Å inwards, and its 2 nearest Te (at first 2.79 Å away) move about 0.4 Å inwards. At a charge of 0, its nearest S (at first 2.57 Å away) moves about 0.1 Å inwards, its nearest Se (at first 2.68 Å away) moves about 0.1 Å inwards, and its 2 nearest Te (at first 2.79 Å away) move about 0.65 Å inwards, and two Te have formed a bond of 2.85 Å. At a charge of +2, one Te atom nearby moves 3.3 Å, into the empty site, and then has 1 S at 2.73 Å, 1 Se at 2.78 Å and 1 Te at 2.82 Å.", "At a charge of −1 a carrier has a wide orbital, which in so small a cell gains up to 0.09 eV too much by exchange with itself, so it may be bound that much less.", "At a charge of 0 at least one starting structure didn't settle, or rearranged the whole cell, and is left out. At a charge of 0 or above, the vacancy's holes can bond the anions around it in many ways. So further starting structures brought those anions together, or moved one towards the empty site. The most promising new structures, if any, were also relaxed in r²SCAN+rVV10, and count where it finds them clearly lower. A still lower one isn't ruled out. That near the valence-band top, and at so high a charge, (+2/0) may not lie in the gap at all, given the error of the correction for the cell's size.", "At a charge of +2 it has in effect become Te on Cd's site beside a vacancy of Te. No barrier to that change was calculated, so a plain vacancy may persist, with other levels. Only the nearest neighbours are listed, so longer bonds may be left out.", "The charge −1 is stable by only 0.04 eV, which is within this method's error, so it may not be stable at all."]}, "run_times": {"this_property": ["Our DFT code, r²SCAN single point, 2 runs (8 atoms): 8 s (36 k-points) and 11 s (147 k-points) on 4 vCPUs (Intel Xeon).", "Our DFT code, r²SCAN single point with band energies, 3 runs (8 atoms): from 9 s (5×5×5 k-mesh, bands at 3 k-points) to 32 s (5×5×5 k-mesh, bands at 61 k-points) on 4 vCPUs (Intel Xeon), summing to 52 s.", "Our DFT code, HSE06 single point with band energies (8 atoms, 75 k-points, bands at 1 k-point): 85 s on 16 vCPUs (Intel Xeon).", "Our DFT code, r²SCAN DFPT Γ-point phonons, permittivity and Born charges with their ground state (8 atoms, 5×5×5 k-mesh, 9×9×9 k-mesh for the density and further k-points of its own for the field's response): 3.0 min on 4 vCPUs (Intel Xeon 6975P-C).", "pydefect, finite-size charge corrections, 33 runs: 2 to 4 s each on 4 vCPUs, summing to 84 s.", "Its runs, timed or not, include those on the perfect crystal, and the semilocal search for the defect's structures."]}}